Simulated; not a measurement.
{"formula": "BaHg2", "space_group": "P6/mmm", "property": "relaxed structure and formation energy", "method": {"name": "r²SCAN", "program": "our DFT code", "known_error": "On alloys and other crystals with few anions or none in our tests, it missed measured formation enthalpies by 0.05 eV per atom and volumes by 1.5% on average. Its competing phases and elements may have used one too. Put on one zero, their energies agreed within 0.13 meV per atom in nine of ten, but about one magnetic run in fifty ended in another state."}, "notes": ["A learned potential took the relaxation's first steps, and DFT finished it. No distortion of lower symmetry was looked for, except any that an order of spins or orbitals brings, so the crystal may be unstable against one.", "The values with spin–orbit coupling rest on a further run, with no atom moved. All the others leave it out. In our tests on six compounds, our DFT code and VASP differed by 0.01 eV per atom on average in the coupling's effect on the formation energy.", "The hull is built from a list of measured and predicted phases of these elements, in the same method. Most of those were relaxed by a learned potential and then loosely by DFT, which in a few left the potential's cell as it was.", "The states at the Fermi level are averaged over about 0.1 eV.", "The formation energy is relative to bcc Ba and solid Hg.", "The relaxed crystal is itself among the listed phases, one from the Materials Project."], "caution": "Some of these results are doubtful; see the notes after them.", "structure": {"cell": {"a": 5.158, "c": 4.198}, "sites": [["Ba", "1a", 0, 0, 0], ["Hg", "2d", "1/3", "2/3", 0.5]], "relaxed_in": "r²SCAN", "before_relaxation": {"source": "a calculated one from the Open Quantum Materials Database", "space_group": "Imma", "cell": {"a": 5.197, "b": 8.058, "c": 8.862}, "sites": [["Ba", "4e", 0, 0.25, 0.0353], ["Hg", "8h", 0, 0.0453, 0.665]]}}, "values": {"formation_energy_eV_per_atom": -0.584, "energy_above_hull_meV_per_atom": 0, "cohesive_energy_eV_per_atom": 1.57, "band_gap_eV": 0.0, "states_at_fermi_level_per_eV_per_atom": 0.83, "unenhanced_sommerfeld_coefficient_mJ_per_K2_per_mol_of_atoms": 1.95, "density_g_per_cm3": 9.24, "volume_Å3_per_atom": 32.24, "magnetic_order": "none", "formation_energy_with_spin_orbit_eV_per_atom": -0.638, "band_gap_with_spin_orbit_eV": 0.0, "states_at_fermi_level_with_spin_orbit_per_eV_per_atom": 0.83, "dimensions_of_bonding": 3, "is_polar": false, "nearest_neighbours_Å": {"Hg–Hg": 2.98, "Ba–Hg": 3.64}, "neighbours": {"Ba": "12 Hg at 3.64 Å and 2 Ba at 4.20 Å", "Hg": "3 Hg at 2.98 Å and 6 Ba at 3.64 Å"}, "lowest_mixture_of_other_formulas": [{"formula": "Ba2Hg3", "space_group": "Cmcm", "share_of_atoms": 0.556, "formation_energy_eV_per_atom": -0.572, "structure_is_from": "Alexandria"}, {"formula": "BaHg3", "space_group": "P6_3/mmc", "share_of_atoms": 0.444, "formation_energy_eV_per_atom": -0.493, "structure_is_from": "the Materials Project"}], "energy_above_that_mixture_meV_per_atom": -47}, "notes_on_the_results": {"notes": ["The crystal's relaxation began in space group Imma with 6 atoms in the primitive cell, and ended within 0.03 Å of the higher symmetry of space group P6/mmm.", "Another structure of this formula, one built by analogy with a form of BaZn₂, in space group Cmmm, lies 1 meV per atom below the crystal, which counts as a tie, and has nearly the same volume.", "No lower state came from starting with parallel or opposed spins."]}, "run_times": {"relaxation_and_ground_state": ["Our DFT code, r²SCAN single point, 20 runs: from 5 s (3 atoms, 441 k-points, light settings) to 24 s (6 atoms, 180 k-points, spin-polarised, light settings) on 4 vCPUs (AMD EPYC), summing to 3.7 min.", "Our DFT code, r²SCAN single point, 2 runs (12 atoms, 96 k-points, spin-polarised, light settings): 7 to 8 s each on 16 vCPUs (AMD EPYC).", "Our DFT code, r²SCAN relaxation, 4 runs: from 11 s (6 atoms, 256 k-points, 5 steps) to 17 s (6 atoms, 500 k-points, 5 steps) on 16 vCPUs (AMD EPYC), summing to 56 s.", "Our DFT code, r²SCAN relaxation (3 atoms, 441 k-points, 6 steps): 10 s on 4 vCPUs (AMD EPYC).", "Our DFT code, r²SCAN single point with band energies (3 atoms, 640 k-points, bands at 209 k-points): 10 s on 4 vCPUs (AMD EPYC).", "Our DFT code, r²SCAN single point with density of states (3 atoms, 1,694 k-points): 13 s on 4 vCPUs (AMD EPYC).", "Our DFT code, r²SCAN+SOC single point with density of states (3 atoms, 1,694 k-points): 13 s on 16 vCPUs (AMD EPYC).", "Together these used 40 vCPU-minutes."]}}